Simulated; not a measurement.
{"formula": "Hg3SeS2", "space_group": "Cmc2_1", "property": "relaxed structure and formation energy", "method": {"name": "r²SCAN+rVV10", "program": "our DFT code", "known_error": "On compounds with a large volume per atom in our tests, it missed measured formation enthalpies by 0.06 eV per atom and volumes by 1.7% on average. Its competing phases and elements may have used one too. Put on one zero, their energies agreed within 0.13 meV per atom in nine of ten, but about one magnetic run in fifty ended in another state."}, "notes": ["A learned potential took the relaxation's first steps, and DFT finished it. No distortion of lower symmetry was looked for, except any that an order of spins or orbitals brings, so the crystal may be unstable against one.", "The values with spin–orbit coupling rest on a further run, with no atom moved. All the others leave it out. In our tests on six compounds, our DFT code and VASP differed by 0.01 eV per atom on average in the coupling's effect on the formation energy.", "The hull is built from a list of measured and predicted phases of these elements, in the same method. Most of those were relaxed by a learned potential and then loosely by DFT, which in a few left the potential's cell as it was.", "A label such as Hg1 counts that element's sites, in the structure's order.", "The formation energy is relative to solid Hg, trigonal Se and orthorhombic S₈."], "caution": "Some of these results are doubtful; see the notes after them.", "values": {"formation_energy_eV_per_atom": -0.206, "energy_above_hull_meV_per_atom": 40, "cohesive_energy_eV_per_atom": 2.05, "band_gap_eV": 0.0, "states_at_fermi_level_per_eV_per_atom": 0.004, "unenhanced_sommerfeld_coefficient_mJ_per_K2_per_mol_of_atoms": 0.009, "density_g_per_cm3": 7.72, "volume_Å3_per_atom": 26.7, "magnetic_order": "none", "formation_energy_with_spin_orbit_eV_per_atom": -0.218, "band_gap_with_spin_orbit_eV": 0.0, "states_at_fermi_level_with_spin_orbit_per_eV_per_atom": 0.004, "dimensions_of_bonding": 3, "is_polar": true, "nearest_neighbours_Å": {"Hg–S": 2.55, "Hg–Se": 2.65}, "neighbours": {"Hg1": "2 S at 2.55 Å and 2 Se at 2.65 and 2.67 Å [HgS₂Se₂ tetrahedron, angles 106 to 114°]", "Hg2": "3 S (1 at 2.55 and 2 at 2.56 Å) and 1 Se at 2.66 Å [HgS₃Se tetrahedron]", "Se": "4 Hg (1 at 2.65, 2 at 2.66 and 1 at 2.67 Å)", "S": "4 Hg (2 at 2.55 and 2 at 2.56 Å)"}, "lowest_mixture_of_other_formulas": [{"formula": "HgS", "space_group": "P3_221", "share_of_atoms": 0.667, "formation_energy_eV_per_atom": -0.242, "structure_is_from": "the Materials Project"}, {"formula": "HgSe", "space_group": "P3_221", "share_of_atoms": 0.333, "formation_energy_eV_per_atom": -0.254, "structure_is_from": "the Materials Project"}], "energy_above_that_mixture_meV_per_atom": 40}, "structure": {"cell": {"a": 12.68, "b": 7.314, "c": 6.909}, "sites": [["Hg", "4a", 0, 0.1765, 0], ["Hg", "8b", 0.1714, 0.338, 0.4805], ["Se", "4a", 0, 0.1703, 0.613], ["S", "8b", 0.1686, 0.3351, 0.1106]], "relaxed_in": "r²SCAN+rVV10", "before_relaxation": {"source": "a calculated one from the Alexandria database", "space_group": "Cmc2_1", "cell": {"a": 12.912, "b": 7.45, "c": 7.03}, "sites": [["Hg", "4a", 0, 0.1765, 0], ["Hg", "8b", 0.1715, 0.3385, 0.4836], ["Se", "4a", 0, 0.17, 0.6136], ["S", "8b", 0.1684, 0.3346, 0.1127]]}}, "notes_on_the_results": {"notes": ["The states at the Fermi level are averaged over about 0.1 eV. The mesh of k-points doesn't resolve so few, so they and the Sommerfeld coefficient are only rough.", "Through its 2 Se and 2 S, Hg1 shares corners with 12 Hg (Hg–S/Se–Hg 108 to 110°). Through its 1 Se and 3 S, Hg2 shares corners with 12 Hg (Hg–S/Se–Hg 108 to 110°).", "The HgSe in the mixture lies 24 meV per atom below its usual form, which is in space group F-43m (COD 9000047).", "Another structure of this formula, one from Alexandria in space group Cc, lies 2 meV per atom below the crystal, which counts as a tie, and has nearly the same volume.", "No lower state came from starting with parallel spins.", "Any gap is under 0.05 eV, as the valence and conduction bands touch or nearly do. They are at most 0.01 eV apart.", "With spin–orbit coupling it has no gap, as the valence and conduction bands touch. Without it there is none, as they touch.", "Its bands, in r²SCAN+rVV10, touch or overlap only slightly, and that functional can close a real gap."]}, "run_times": {"relaxation_and_ground_state": ["The learned potential PET-MAD, first guess at the structure, which DFT may not use (12 atoms): 11 s on 4 vCPUs (AMD EPYC).", "Our DFT code, r²SCAN+rVV10 single point, 2 runs (12 atoms): 13 s (5×5×5 k-mesh, light settings) and 24 s (36 k-points, spin-polarised) on 4 vCPUs (AMD EPYC).", "Our DFT code, r²SCAN+rVV10 single point, 3 runs (12 atoms): from 12 s (5×5×5 k-mesh, spin-polarised, light settings) to 16 s (300 k-points) on 16 vCPUs (AMD EPYC), summing to 42 s.", "Our DFT code, r²SCAN+rVV10 relaxation (12 atoms, 120 k-points, 6 steps): 21 s on 16 vCPUs (AMD EPYC).", "Our DFT code, r²SCAN+rVV10 single point with band energies, 2 runs (12 atoms, 144 k-points): 24 s (bands at 136 k-points) and 46 s (bands at 394 k-points) on 16 vCPUs (AMD EPYC).", "Our DFT code, r²SCAN+rVV10 single point with band energies (12 atoms, 144 k-points, bands at 4 k-points): 24 s on 4 vCPUs (AMD EPYC).", "Our DFT code, r²SCAN+rVV10 single point with density of states (12 atoms, 64 k-points, 512-point k-mesh for the density of states): 23 s on 16 vCPUs (AMD EPYC).", "Our DFT code, r²SCAN+rVV10+SOC single point with density of states (12 atoms, 64 k-points, 512-point k-mesh for the density of states): 2.5 min on 16 vCPUs (AMD EPYC).", "Our DFT code, r²SCAN+rVV10+SOC single point with band energies (12 atoms, 64 k-points, bands at 12 k-points): 31 s on 16 vCPUs (AMD EPYC).", "Together these used 95 vCPU-minutes."]}}